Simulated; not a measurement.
{"material": "amorphous SiO₂/largely crystalline HfO₂ with an oxide layer of 75% Cs and 25% Mg", "family": "dipole layers between amorphous silica and largely crystalline hafnia", "design": {"dopant": "Cs", "codopant": "Mg", "share": 25}, "added_cations_1e14_per_cm2": {"Cs": 5.44, "Mg": 1.81}, "method": "Learned potentials made this structure. NEP89 quenched the two films, and PET-MAD relaxed them, and then, with every mass set to 25 u, melted the middle of the stack at 5000 K, held it at 3200 K for 4.5 ps, cooled it to 1400 K in 9 ps and then to 100 K, and relaxed it. r²SCAN at 500 eV (PAW, Γ point, dipole correction) then relaxed it for up to 12 steps, towards 0.12 eV/Å. Atoms tagged 0 stayed where the potentials put them, and those tagged 2 moved as one body. The undoped stacks' and crystalline oxides' values were calculated beforehand in the DFT code, with the same PAW files. A threshold shift is the vacuum step of a blank, which is the same stack with a layer of HfO₂, less this stack's.", "check_against_measurements": "This method missed its check: for six elements, differences between mean shifts were 0.32 V off, where 0.25 was allowed and predicting no change gives 0.44. That supports a large change's direction, and not its size. The other quantities are unchecked. No measured shift was compared for Cs.", "limits": "There is no silicon channel, gate metal or fixed charge, and the layer was put at the interface by hand. The potentials have no explicit long-range electrostatics. PET-MAD's energies favour large dipoles more than r²SCAN's do, so it probably exaggerates differences between layers. The slab's free faces can set its gap. The melt's height is fixed by an assumed volume for each oxide, which the added thickness mostly repeats.", "note": "This is one small glass. Its step scatters from glass to glass by 0.6 to 1.2 V, depending on the layer, so only the mean of many is a prediction. A state's shares are as the DFT code divides it among the atoms, and another division would give other shares.", "zero_of_the_shifts": "The blank only adds HfO₂ to HfO₂, which should shift nothing, yet its vacuum step lies 0.26 ± 0.05 V from that of the stack with no layer, for an unknown cause. So the zero of these shifts is unsure by about that much, and those from the blank were mostly more negative than the measured ones.", "threshold_shift_of_all_cells_V": {"mean": -1.752, "standard_error": 0.116, "cells": 122, "mean_from_the_stack_with_no_layer": -1.481}, "r2SCAN": {"vacuum_step_hafnia_less_silica_eV": -0.526, "slab_gap_eV": 3.476, "highest_filled_state_shares": {"O": 0.9, "Si": 0.0, "Hf": 0.06, "Cs": 0.05, "Mg": 0.0}, "lowest_empty_state_shares": {"O": 0.39, "Si": 0.0, "Hf": 0.61, "Cs": 0.0, "Mg": 0.0}, "threshold_shift_V": -0.967, "largest_force_left_eV_per_angstrom": 0.826, "dopants": {"Cs": {"effective_coordination_number": 5.38, "oxygen_bond_angstrom": 3.042, "share_of_its_oxygens_on_Si": 0.57, "share_of_its_oxygens_on_Hf": 0.5}, "Mg": {"effective_coordination_number": 3.9, "oxygen_bond_angstrom": 1.985, "share_of_its_oxygens_on_Si": 0.71, "share_of_its_oxygens_on_Hf": 0.29}}, "Si_O_Si_bridges": 44, "oxygens_on_one_Si": 8, "O_O_bonds": 0}, "HSE06_on_that_structure": {"vacuum_step_hafnia_less_silica_eV": -0.682, "slab_gap_eV": 4.444}, "structure_from_the_learned_potentials": {"cell_angstrom": [10.5, 10.5, 30.0], "elements": "O Si Si O O Si Si O O Si O O Si O O O O O Si O O O O O O O O O Si O O Si O O O Si Si O O O Si O O O Si O O Si O O Si Si Si O Si O O O O Si O O Si Si Si O Si Si O O O O Hf Hf O Hf Hf O O O Hf Hf O O O O O O O O O O Hf O O O Hf Hf Hf O O O O O O Hf O Hf O O O O O O O O O Hf Hf Hf O O O Hf O O O Hf O O Hf Hf Hf O O Hf O O Hf O O Hf O Hf Cs O O Cs Cs O Cs Mg Cs O O Cs Mg", "tags": "1000101111101001001100001010101011101111000010000101110001101010001001101211121122121222121222211212211122211212112222212111111212112122221111221111111111111", "positions_angstrom": [[10.211, 0.006, 10.105], [2.773, 7.508, 6.163], [5.548, 6.995, 6.967], [3.584, 1.217, 7.908], [2.664, 2.055, 10.355], [3.217, 6.475, 8.673], [10.457, 4.968, 10.642], [0.278, 1.057, 12.494], [3.982, 10.283, 10.144], [4.345, 9.893, 11.714], [8.314, 2.5, 9.292], [2.497, 7.604, 7.762], [0.807, 2.591, 17.306], [8.548, 8.969, 6.005], [0.393, 4.509, 6.742], [10.405, 8.874, 12.214], [6.854, 7.806, 7.479], [10.115, 5.268, 9.105], [3.834, 1.249, 9.501], [4.535, 8.278, 11.759], [9.142, 8.653, 8.575], [6.147, 5.694, 6.206], [2.276, 0.732, 5.776], [8.913, 0.657, 7.542], [1.398, 4.307, 10.853], [10.33, 0.14, 5.398], [3.007, 3.195, 12.645], [8.212, 4.478, 7.449], [10.025, 10.399, 11.757], [4.796, 1.503, 5.626], [9.236, 4.069, 11.242], [2.027, 4.667, 6.695], [3.109, 6.696, 10.243], [8.429, 10.319, 12.115], [5.213, 2.077, 9.842], [0.05, 9.358, 8.996], [5.388, 3.681, 9.631], [0.67, 3.803, 18.565], [3.315, 10.48, 12.744], [2.06, 7.53, 12.323], [6.69, 4.342, 6.906], [7.545, 0.778, 5.282], [4.416, 7.71, 6.011], [2.776, 3.269, 6.286], [7.194, 0.556, 11.414], [5.593, 3.934, 8.048], [2.401, 5.958, 5.728], [9.656, 5.201, 7.557], [9.346, 6.672, 6.946], [7.438, 2.136, 11.728], [8.824, 0.057, 6.01], [2.817, 3.554, 11.088], [0.749, 7.764, 11.425], [0.882, 8.253, 9.877], [1.202, 10.078, 6.103], [2.55, 5.073, 8.184], [4.798, 6.534, 8.327], [10.375, 6.374, 11.446], [4.053, 4.278, 10.301], [6.364, 1.635, 6.039], [6.711, 4.252, 10.403], [6.475, 1.238, 7.621], [7.969, 3.247, 10.688], [3.366, 1.736, 6.392], [7.773, 1.135, 8.604], [0.888, 9.844, 7.694], [3.519, 6.988, 11.811], [8.456, 7.984, 7.271], [6.737, 3.186, 5.794], [4.101, 5.821, 12.677], [7.312, 0.178, 9.825], [1.851, 8.677, 5.51], [2.529, 0.704, 19.31], [4.572, 2.208, 24.292], [8.173, 9.67, 18.905], [7.879, 3.322, 20.608], [1.248, 8.412, 20.581], [2.821, 1.059, 24.716], [3.074, 7.677, 20.22], [0.661, 3.163, 15.859], [2.819, 10.125, 23.189], [6.324, 10.124, 23.187], [10.156, 1.434, 17.564], [4.571, 3.461, 22.711], [6.311, 5.792, 17.155], [6.324, 8.751, 24.657], [9.822, 8.75, 24.669], [8.082, 8.713, 22.706], [0.67, 1.527, 20.214], [2.819, 6.312, 24.718], [6.094, 2.319, 20.648], [4.572, 0.736, 22.902], [9.819, 4.87, 23.193], [8.071, 5.988, 22.898], [6.322, 1.059, 24.716], [1.11, 9.68, 18.973], [7.902, 8.622, 20.52], [4.571, 7.458, 24.289], [1.215, 3.446, 20.576], [1.063, 8.712, 22.706], [8.074, 3.463, 22.709], [0.523, 6.761, 19.894], [2.757, 10.041, 21.115], [6.369, 9.924, 21.084], [1.07, 0.739, 22.9], [2.818, 4.872, 23.196], [4.57, 5.986, 22.903], [9.784, 0.395, 19.194], [6.363, 4.828, 21.03], [6.323, 3.5, 24.664], [4.434, 10.36, 19.061], [8.073, 0.739, 22.897], [3.042, 2.322, 20.315], [8.333, 6.871, 19.64], [1.07, 3.461, 22.713], [2.817, 8.751, 24.657], [6.321, 6.31, 24.716], [8.073, 2.206, 24.291], [6.321, 4.872, 23.193], [4.567, 3.623, 20.406], [4.572, 8.711, 22.706], [10.0, 6.302, 17.137], [2.199, 1.766, 17.653], [6.281, 0.995, 18.805], [6.676, 0.535, 17.041], [9.789, 9.57, 21.001], [9.835, 4.288, 20.988], [8.073, 7.458, 24.289], [2.778, 4.65, 21.114], [9.817, 3.498, 24.667], [9.805, 5.582, 18.837], [6.49, 5.894, 19.128], [1.068, 7.459, 24.29], [5.191, 2.612, 18.211], [9.818, 6.307, 24.718], [9.822, 10.12, 23.191], [9.821, 1.055, 24.718], [1.069, 5.987, 22.902], [4.534, 8.936, 20.573], [4.648, 5.021, 18.983], [7.99, 4.421, 18.934], [5.084, 4.225, 16.809], [2.821, 3.501, 24.668], [1.07, 2.205, 24.295], [4.249, 0.777, 15.598], [5.586, 3.451, 15.075], [8.256, 1.652, 19.605], [7.271, 7.307, 10.988], [8.365, 2.148, 15.217], [5.845, 10.476, 12.03], [7.85, 8.221, 16.48], [2.112, 1.411, 12.587], [0.694, 5.509, 14.628], [5.971, 7.738, 19.809], [3.538, 4.916, 15.857], [2.594, 7.046, 17.463], [4.155, 4.382, 14.04]]}, "structure_after_r2SCAN": {"cell_angstrom": [10.5, 10.5, 30.0], "elements": "O Si Si O O Si Si O O Si O O Si O O O O O Si O O O O O O O O O Si O O Si O O O Si Si O O O Si O O O Si O O Si O O Si Si Si O Si O O O O Si O O Si Si Si O Si Si O O O O Hf Hf O Hf Hf O O O Hf Hf O O O O O O O O O O Hf O O O Hf Hf Hf O O O O O O Hf O Hf O O O O O O O O O Hf Hf Hf O O O Hf O O O Hf O O Hf Hf Hf O O Hf O O Hf O O Hf O Hf Cs O O Cs Cs O Cs Mg Cs O O Cs Mg", "tags": "1000101111101001001100001010101011101111000010000101110001101010001001101211121122121222121222211212211122211212112222212111111212112122221111221111111111111", "positions_angstrom": [[10.176, -0.007, 10.112], [2.773, 7.508, 6.163], [5.548, 6.995, 6.967], [3.584, 1.217, 7.908], [2.542, 2.154, 10.094], [3.217, 6.475, 8.673], [10.404, 4.996, 10.649], [0.18, 1.079, 12.52], [3.904, 10.33, 10.133], [4.227, 10.022, 11.716], [8.302, 2.516, 9.268], [2.497, 7.604, 7.762], [1.345, 2.469, 16.48], [8.548, 8.969, 6.005], [0.393, 4.509, 6.742], [10.413, 8.895, 12.24], [6.854, 7.806, 7.479], [10.115, 5.268, 9.105], [3.776, 1.289, 9.491], [4.446, 8.41, 11.8], [9.142, 8.653, 8.575], [6.147, 5.694, 6.206], [2.276, 0.732, 5.776], [8.913, 0.657, 7.542], [1.343, 4.35, 10.872], [10.33, 0.14, 5.398], [3.019, 3.175, 12.508], [8.212, 4.478, 7.449], [9.978, 10.4, 11.768], [4.796, 1.503, 5.626], [9.177, 4.101, 11.252], [2.027, 4.667, 6.695], [3.086, 6.76, 10.216], [8.37, 10.235, 12.145], [5.164, 2.093, 9.854], [0.05, 9.358, 8.996], [5.341, 3.691, 9.634], [1.144, 3.758, 17.616], [3.158, 10.644, 12.685], [2.033, 7.503, 12.308], [6.69, 4.342, 6.906], [7.545, 0.778, 5.282], [4.416, 7.71, 6.011], [2.776, 3.269, 6.286], [7.163, 0.515, 11.417], [5.593, 3.934, 8.048], [2.401, 5.958, 5.728], [9.656, 5.201, 7.557], [9.346, 6.672, 6.946], [7.476, 2.094, 11.71], [8.824, 0.057, 6.01], [2.734, 3.511, 10.974], [0.718, 7.782, 11.422], [0.887, 8.265, 9.879], [1.202, 10.078, 6.103], [2.55, 5.073, 8.184], [4.798, 6.534, 8.327], [10.314, 6.413, 11.429], [3.992, 4.304, 10.25], [6.364, 1.635, 6.039], [6.665, 4.224, 10.429], [6.475, 1.238, 7.621], [7.941, 3.233, 10.68], [3.366, 1.736, 6.392], [7.773, 1.135, 8.604], [0.888, 9.844, 7.694], [3.511, 7.075, 11.758], [8.456, 7.984, 7.271], [6.737, 3.186, 5.794], [4.228, 5.919, 12.532], [7.3, 0.188, 9.822], [1.851, 8.677, 5.51], [3.014, 0.683, 18.568], [5.034, 2.212, 23.457], [8.714, 9.609, 18.084], [8.359, 3.345, 19.787], [1.708, 8.395, 19.762], [3.283, 1.064, 23.881], [3.534, 7.682, 19.347], [1.38, 2.726, 14.874], [3.281, 10.129, 22.354], [6.786, 10.128, 22.352], [10.615, 1.406, 16.762], [5.034, 3.465, 21.876], [6.7, 5.898, 16.348], [6.786, 8.755, 23.822], [10.284, 8.754, 23.834], [8.545, 8.717, 21.871], [1.154, 1.546, 19.389], [3.282, 6.316, 23.883], [6.579, 2.336, 19.881], [5.034, 0.74, 22.066], [10.281, 4.874, 22.358], [8.533, 5.993, 22.063], [6.785, 1.063, 23.88], [1.578, 9.682, 18.17], [8.379, 8.611, 19.706], [5.033, 7.462, 23.454], [1.688, 3.455, 19.742], [1.526, 8.716, 21.871], [8.536, 3.467, 21.874], [1.014, 6.764, 19.004], [3.223, 10.018, 20.299], [6.843, 9.986, 20.18], [1.533, 0.744, 22.065], [3.28, 4.876, 22.361], [5.032, 5.99, 22.068], [10.264, 0.384, 18.417], [6.842, 4.849, 20.197], [6.785, 3.504, 23.828], [4.887, 10.319, 18.25], [8.536, 0.743, 22.062], [3.514, 2.327, 19.532], [8.808, 6.848, 18.863], [1.533, 3.465, 21.878], [3.28, 8.756, 23.822], [6.784, 6.315, 23.881], [8.536, 2.21, 23.456], [6.784, 4.877, 22.358], [5.031, 3.633, 19.624], [5.035, 8.715, 21.871], [10.298, 6.294, 16.324], [2.719, 1.666, 16.874], [6.748, 0.96, 18.188], [7.187, 0.578, 16.396], [10.264, 9.57, 20.182], [10.305, 4.307, 20.109], [8.535, 7.462, 23.454], [3.239, 4.664, 20.264], [10.279, 3.502, 23.832], [10.25, 5.567, 18.04], [6.978, 5.934, 18.321], [1.53, 7.463, 23.455], [5.636, 2.6, 17.516], [10.28, 6.311, 23.883], [10.284, 10.124, 22.356], [10.284, 1.059, 23.883], [1.531, 5.991, 22.067], [4.993, 8.904, 19.762], [5.129, 5.058, 18.212], [8.44, 4.407, 18.08], [5.467, 4.26, 16.217], [3.284, 3.505, 23.833], [1.533, 2.21, 23.46], [4.877, 0.814, 15.06], [5.961, 3.619, 14.385], [8.743, 1.639, 18.857], [7.071, 6.58, 12.618], [8.708, 2.398, 14.71], [5.754, 10.578, 12.032], [8.5, 8.466, 15.55], [1.919, 1.583, 13.194], [1.019, 5.302, 14.175], [6.464, 7.736, 19.056], [3.77, 4.795, 15.451], [3.042, 7.263, 16.599], [4.28, 4.305, 13.649]]}, "run_times": ["melt and quench of 2 cells with the learned potential PET-MAD, 64 runs (157 atoms): 2,923 to 5,324 s each on 4 vCPUs (AMD EPYC, Intel Xeon).", "r²SCAN relaxation, 126 runs (157 atoms): 111 to 1,093 s each on 16 vCPUs (AMD EPYC, Intel Xeon).", "HSE06 single point, 4 runs (157 atoms): 379 to 848 s each on 16 vCPUs (AMD EPYC, Intel Xeon)."]}